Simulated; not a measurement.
{"material": "amorphous Ge₂₈Te₃₇Se₃₅", "family": "selector and phase-change alloys", "design": {"base": "Se", "second": "Te", "second_percent": 37, "third": "Ge", "third_percent": 28, "fourth": null, "fourth_percent": 0}, "nominal_atomic_percent": {"Ge": 28.0, "Se": 35.0, "Te": 37.0}, "method": "A learned potential (a NEP) cooled 6 melts of about 100 atoms (starting temperature 1200 K) at 0.7 K/ps, under 0.3 GPa, and another, PET-MAD, annealed them. r²SCAN+rVV10 then relaxed each glass's atoms and volume at 0 K. The melts were cooled under a load, which was chosen to bring six trial glasses near their measured densities. So fast a quench leaves more disorder than a real glass has, and the composition may really crystallise or unmix. The cells were relaxed in r²SCAN+rVV10 at one k-point, without spin, first by VASP and then more tightly by our DFT code, which moved a cell's atoms by up to 0.76 Å. The density, the neighbours, the spectrum and HSE06's levels are our DFT code's, of the cells as it left them. The moduli, the formation energy and any dielectric constant are VASP's, of the cells as VASP had left them. A cell counts as relaxed if no force is over 0.15 eV/Å. A learned potential proposes how the ions follow a strain or a field, and directions in which it slides are pinned. That can leave one cell's modulus a fifth too high. The moduli are Voigt's averages, an upper bound. Neighbours are counted within 0.4 Å of the sum of their covalent radii but not across four-membered rings, and their means are over the atoms. The mean bond length averages each kind of bond's median. The formation energy is from the elements' crystals and molecules, whose runs had their own cutoff and k-meshes, with no correction. The electrons' responses are plain r²SCAN's. The spectrum is our DFT code's, of independent electrons on a 2×2×2 mesh, with the empty bands raised by HSE06's shift. Tauc's line is fitted where α is 100,000 to 400,000 per cm. The index is at 1550 nm, from that spectrum alone. The index leaves out the defects' absorption, below the Tauc gap or under 0.25 eV in r²SCAN. From that cut up to the foot of the range of Tauc's fit, or to 0.2 eV above the cut if that is higher, ε₂ is capped by a curve of Tauc's form, (1 − cut/E)², which is scaled to meet the spectrum there, so that ε₂ falls to zero with no step. That shape is a choice. The index's standard error holds the cut and the cap still. A nearly gapless cell's index can be a fifth from the others'. The gap between a cell's HSE06 levels is left out where its gap at Γ in r²SCAN+rVV10 is under 0.25 eV, as such a cell may have a lower state with spin. In plain r²SCAN the mean gap of the cells whose HSE06 gaps are given is 0.69 eV at Γ, but 0.55 eV on the spectrum's mesh, so a gap at Γ can overstate a cell's band gap.", "check_against_measurements": {"summary": "Against measurements on chalcogenide films and glasses, this method's mean error, and its root-mean-square error in a change, were: density 3% low and 4% (32 cases, and 1 with no value); Young's modulus 14% low and 20% (32 cases); index 7% high and 11% (18 cases); dielectric constant κ 4% high and 24% (8 cases, and 2 with no value); Tauc gap 22% low and 29% (27 cases). Over amorphous materials of all sorts, they were 1% high and 2% for 50 bond lengths, and 1% high and 13% for 53 coordination numbers. Between like materials the Tauc gap did no better than predicting no change. There were too few cases to judge dielectric constant κ. No formation energy or thermal conductivity was compared. The check didn't have the cap on the spectrum, or our DFT code's relaxation, spectra and levels, so the errors with those are untested.", "properties": {"density": {"bar": "met", "least_change_taken_as_resolved": "10%"}, "Young's modulus": {"bar": "missed, with an error in a change of 20%, against a bar of 13% and 44% for predicting no change", "least_change_taken_as_resolved": "22%"}, "refractive index": {"bar": "missed, with an error in a change of 11%, against a bar of 3.5% and 22% for predicting no change", "least_change_taken_as_resolved": "13%"}, "mean bond length": {"bar": "missed, with an error in a change of 2.7% among films, against a bar of 2% and 22% for predicting no change", "least_change_taken_as_resolved": "4%"}, "mean coordination number": {"bar": "missed, with an error in a change of 13% (15% among films), against a bar of 10% and 69% for predicting no change", "least_change_taken_as_resolved": "17%"}}, "failed": {"Tauc gap, between like materials": "an error in a change of 29%, against a bar of 9% and 24% for predicting no change"}}, "density_g_per_cm3": {"mean": 4.829, "standard_error": 0.022, "cells": 6}, "youngs_modulus_gpa": null, "refractive_index": {"mean": 3.181, "standard_error": 0.023, "cells": 6}, "static_dielectric_constant": {"mean": 13.675, "standard_error": 1.545, "cells": 2}, "tauc_gap_ev": {"mean": 0.952, "standard_error": 0.035, "cells": 6}, "mean_coordination": {"mean": 2.583, "standard_error": 0.006, "cells": 6}, "mean_bond_length_angstrom": {"mean": 2.517, "standard_error": 0.002, "cells": 6}, "formation_energy_ev_per_atom": {"mean": -0.069, "standard_error": 0.002, "cells": 6}, "reuss_lower_bound_on_youngs_modulus_gpa": null, "neighbours": {"Ge": {"Ge": {"number": 0.119, "median_distance_angstrom": 2.511}, "Se": {"number": 2.357, "median_distance_angstrom": 2.386}, "Te": {"number": 1.411, "median_distance_angstrom": 2.616}}, "Se": {"Ge": {"number": 1.886, "median_distance_angstrom": 2.386}, "Te": {"number": 0.148, "median_distance_angstrom": 2.582}}, "Te": {"Ge": {"number": 1.068, "median_distance_angstrom": 2.616}, "Se": {"number": 0.14, "median_distance_angstrom": 2.582}, "Te": {"number": 0.91, "median_distance_angstrom": 2.783}}}, "spectrum": {"note": "Near and below the gap it includes the defect states that so fast a quench leaves. There one cell's transition can dominate, and so coarse a mesh can exaggerate it. Points that those lowest transitions dominate are left out.", "photon_energy_ev": [1.0, 1.5, 2.0, 2.5, 3.0, 3.5, 4.0], "epsilon_2": [0.983, 3.02, 6.244, 8.334, 9.186, 8.707, 8.303]}, "each_cells_hse06_gap_between_levels_at_gamma_ev": [0.839, 1.282, 1.1, null, 0.913, 1.123], "hse06_shift_of_the_spectrum_ev": 0.398, "each_cells_refractive_index": [3.166, 3.221, 3.204, 3.173, 3.238, 3.08], "notes_on_the_results": {"why_null": "Values of youngs_modulus_gpa and reuss_lower_bound_on_youngs_modulus_gpa that aren't known to be sound are left out.", "remarks": ["Cell 2 gave no response to a field. The electrons didn't reach self-consistency.", "Cell 4 gave no response to a field. As VASP had left it, its gap in r²SCAN is under 0.25 eV, which is too narrow for a finite field.", "HSE06's highest filled and lowest empty levels at Γ may be a defect's.", "HSE06's shift is how much further apart it puts the six levels on each side of the gap, on average, than r²SCAN does.", "Tauc's line is fitted to the cells' mean r²SCAN spectrum of independent electrons, raised by HSE06's shift, where α is 100,000 to 400,000 cm⁻¹.", "The cells that have a spectrum have a mean density of 4.829 g/cm³.", "The index depends on the place and the shape of its cut. With a linear ramp from 0.2 eV below the cut to 0.2 eV above it, in place of the cap, it would be 3.227."]}, "run_times": ["melt and quench on a learned NEP in LAMMPS, and an anneal on PET-MAD-S 1.6, 6 runs (100 atoms): 831 to 1,000 s each on 4 vCPUs (AMD EPYC).", "r²SCAN+rVV10 relaxation in our DFT code, 6 runs (100 atoms): 193 to 620 s each on 8 vCPUs (Intel Xeon).", "r²SCAN optical spectrum and HSE06 levels in our DFT code, 6 runs (100 atoms): 179 to 312 s each on 16 vCPUs (Intel Xeon)."]}